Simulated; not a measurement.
{"formula": "C9H7NO", "space_group": "P2_1/c", "property": "Bader charges", "method": {"name": "r²SCAN+rVV10, with Bader's analysis of the density", "program": "our DFT code", "known_error": "In our tests on over 100 crystals, our DFT code's and VASP's mean charges of an element differed by 0.01 e in the median, and by about 0.3 e at most, in perchlorates, where our DFT code's match a calculation with all the electrons."}, "notes": ["Sites are numbered by element in the order of the structure's list, and are given only where an element's atoms differ by 0.05 e or more.", "A Bader charge is not an oxidation state: in a salt it's usually smaller, and in an alloy it also counts how the atoms share the space.", "Our own script averages the atoms' charges, and gives any maximum of the density on a bond between two like atoms of a non-metal or metalloid to those atoms.", "The remaining notes are on the crystal's structure and ground state.", "In a crystal of molecules, the gap in r²SCAN+rVV10 was typically 35 to 45% narrower than by G₀W₀ in our tests."], "values": {"mean_charges_e": {"C": 0.17, "H": 0.15, "O": -1.23, "N": -1.36}, "charges_of_unlike_sites_e": {"C1": -0.04, "C2": -0.05, "C3": 0.0, "C4": -0.04, "C5": -0.05, "C6": 0.16, "C7": -0.04, "C8": 0.94, "C9": 0.66, "H1": 0.06, "H2": 0.05, "H3": 0.06, "H4": 0.06, "H5": 0.11, "H6": 0.07, "H7": 0.66}, "mean_basin_volumes_Å3": {"C": 10.5, "H": 5.7, "O": 16.4, "N": 21.3}}, "structure": {"cell": {"a": 8.401, "b": 11.398, "c": 7.892, "beta": 113.15}, "sites": [["C", "4e", 0.0006, 0.0357, 0.2429], ["C", "4e", 0.0437, 0.7161, 0.1232], ["C", "4e", 0.0638, 0.1215, 0.3804], ["C", "4e", 0.1662, 0.5434, 0.3913], ["C", "4e", 0.2099, 0.7242, 0.2594], ["C", "4e", 0.239, 0.1137, 0.5255], ["C", "4e", 0.2724, 0.6378, 0.3938], ["C", "4e", 0.3151, 0.2158, 0.6247], ["C", "4e", 0.334, 0.0132, 0.5744], ["H", "4e", -0.0019, 0.7171, 0.5167], ["H", "4e", 0.0819, 0.5374, 0.7398], ["H", "4e", 0.2128, 0.0247, 0.9949], ["H", "4e", 0.292, 0.7028, 0.7575], ["H", "4e", 0.2794, 0.5703, 0.012], ["H", "4e", 0.4023, 0.6434, 0.4993], ["H", "4e", 0.4612, 0.0692, 0.2718], ["O", "4e", 0.4937, 0.013, 0.6997], ["N", "4e", 0.3768, 0.2005, 0.2077]], "relaxed_in": "r²SCAN+rVV10", "starting_structure": "a measured one from the Crystallography Open Database"}, "ground_state": {"method": "r²SCAN+rVV10", "program": "our DFT code", "energy_above_hull_meV_per_atom": 247, "magnetic_order": "none"}, "notes_on_the_results": {"notes": ["The remaining notes are on the crystal's structure and ground state.", "Its volume ends 7% smaller than in the measured structure from which it began. The calculation leaves out thermal and zero-point expansion."]}, "run_times": {"this_property": ["Our DFT code, r²SCAN+rVV10 single point with Bader charges (72 atoms, 60 k-points): 38 s on 16 vCPUs (Intel Xeon)."]}}